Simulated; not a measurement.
{"formula": "Fe4Co", "space_group": "C2/m", "property": "plasma frequency and Fermi velocity", "method": {"name": "r²SCAN", "program": "The DFT code and BoltzTraP2 26.3.1", "known_error": "In our tests on 28 metals, its plasma frequencies missed the measured ones by 13% in the median and were mostly too high, most of all in the magnets Fe and FeSn, at 1.7 and 2.6 times the measured."}, "notes": ["BoltzTraP2 interpolated the bands from 2620 irreducible k-points. The sums over the Fermi surface are at 300 K, without spin–orbit coupling. The plasma frequency is Drude's, unscreened. All electrons are taken to have one mean free path λ, which isn't calculated. Correlations that make electrons heavier are left out.", "These are the figures of the magnetic order that is given, and can change much with that order.", "The remaining notes are on the crystal's structure and ground state.", "r²SCAN puts the magnetic metals Cr, Fe and Co too low in energy beside many of their compounds, so one that has been made can seem unstable, most of all where that element is among its competing phases.", "r²SCAN can give a metal moments that are too large, or that the real one lacks, and can choose the wrong order."], "caution": "The crystal's structure or ground state is in some doubt; see the notes after the results.", "values": {"plasma_frequency_eV": 6.1, "rms_fermi_velocity_1e5_m_per_s": 6.22, "resistivity_times_mean_free_path_1e-16_ohm_m2": 10.5, "lowest_plasma_frequency_eV": 5.91, "highest_plasma_frequency_eV": 6.32, "resistivity_times_mean_free_path_along_best_axis_1e-16_ohm_m2": 9.46, "resistivity_times_mean_free_path_along_worst_axis_1e-16_ohm_m2": 11.5, "spin_polarisation_of_current_percent": 68}, "structure": {"cell": {"a": 11.688, "b": 4.023, "c": 2.474, "beta": 97.94}, "sites": [["Fe", "4i", 0.1997, 0, 0.8061], ["Fe", "4i", 0.401, 0, 0.6117], ["Co", "2a", 0, 0, 0]], "relaxed_in": "r²SCAN", "starting_structure": "a calculated one from the Alexandria database"}, "ground_state": {"method": "r²SCAN", "program": "dft", "energy_above_hull_meV_per_atom": 26, "magnetic_order": "ferromagnetic"}, "notes_on_the_results": {"notes": ["The plasma frequency is 6.32 eV at 21° from c, 6.07 at 17° from [101] and 5.91 along b, with a root mean square of 6.10.", "The resistivity times λ is 9.46 × 10⁻¹⁶ Ω m² at 16° from c, 10.6 at 16° from the normal to the bc plane and 11.5 along b, with a harmonic mean of 10.5.", "The mean plasma frequency is 5.59 eV for the majority spin and 2.45 eV for the minority spin, which add in squares. In these sums the two spins have 0.13 and 0.30 states per eV and atom, with root-mean-square velocities of 10.4 and 2.98 × 10⁵ m/s. With one relaxation time, the current's spin polarisation is 68%, in favour of the majority spin.", "The remaining notes are on the crystal's structure and ground state.", "The crystal lies 26 meV per atom above another structure of this formula, one from Alexandria in space group I4/mmm."]}, "run_times": {"this_property": ["r²SCAN single point with band energies, 9 runs (5 atoms, 1,600 k-points, spin-polarised): from 17 s to 22 s (both of those: bands at 506 k-points) on 16 vCPUs (AMD EPYC), summing to 2.9 min.", "BoltzTraP2, band interpolation and Boltzmann transport, 3 runs (5 atoms, 10 bands): from 22 s (1,012 irreducible k-points) to 57 s (2,620 irreducible k-points) on 4 vCPUs (AMD EPYC), summing to 1.7 min.", "Together these used 54 vCPU-minutes."]}}